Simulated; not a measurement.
{"material": "amorphous La₂Si₂O₇", "defect": "Si in place of O", "method": "These results are calculated by density functional theory, in the hybrid HSE06 unless a key names another functional. The film is modelled by 6 periodic cells, with no surface, which were chosen from 8 for a low energy, a wide gap and few dangling bonds. First the learned potential PET-MAD-S 1.6 quenched them from the melt at about 70 K/ps, with springs to keep hot anions from pairing. r²SCAN then aged each by keeping whichever of over 100 local disturbances lowered it, and r²SCAN+rVV10 relaxed it to zero stress. Plain r²SCAN then relaxed its atoms once more. Each site is a random O atom of a cell. The film only relaxes about the defect, and isn't melted or annealed with it, so an impurity that was there during growth may be bonded otherwise. Our plane-wave PAW DFT code relaxed each charge at fixed volume and spin, first in r²SCAN (500 eV) from distorted starts and from the neighbouring charges' structures, and then in HSE06 (450 eV) from the best of those, at Γ. Spin–orbit coupling and zero-point motion are left out. Charged cells have Kumagai and Oba's correction, and vertical levels that of Gake et al., both in our own code, with the film's dielectric constants from perturbation theory in r²SCAN, at Γ in one to three of its cells.", "known_error": "In our tests, mostly on vacancies, H and main-group guests in oxides and nitrides, a site's thermodynamic level in HSE06 moved by 0.05 eV in VASP at the same structures (root mean square), by 0.2 in a cell four times as large, and by 0.2 with 60% more starts, which moved a mean of six sites by 0.1. Most hardly moved, and a few by 1 eV or more. Those starts moved HSE06's vertical levels by 0.4 eV, and formation energies in both HSE06 and r²SCAN by 0.2, apart from two sites in Si₃N₄. Where we compared them, HSE06's gaps of such cells lay from about 1.5 eV under measured ones (SiO₂ and AlN) to about 1 over (Nb₂O₅), so whether a level near an edge is in a real film's gap isn't settled.", "check_against_measurements": "In HSE06, eleven vertical levels in amorphous oxides were 0.9 eV from measured absorption, photoemission and detrapping energies (root mean square), which misses our bar of 0.6, though an absorption also has the attraction that these leave out. The error in a change was 1.2 eV, against 2.1 for predicting none. HSE06's thermodynamic levels in two silicate glasses failed against redox potentials in melts: under 80% of pairs were in order, and changes were worse than predicting none. A melt compensates each charge and these cells don't, and the errors follow the defect's charge, by about 1 eV for each unit.", "definitions": "A level is the Fermi level at which two relaxed charges are equal in energy, whatever barrier lies between them. A vertical level keeps the atoms of its first charge, and has no attraction between electron and hole. Each method's edges are its own highest filled and lowest empty levels of the same cell with nothing added. They can be tail states, and they and the film's own traps can lie on the miscoordinated atoms that a fast quench leaves. U is the level at which a charge gains an electron less that at which it loses one. It is given only at sites where every carrier is on or beside the defect, so its mean needn't be the difference of the mean levels. A carrier counts as spread if under about half of it lies in a sphere of 15 atoms' volume. So small a cell can't hold a shallow, hydrogen-like state. A state with no unpaired electron is spin-restricted. Each method has its own state of each charge, which is the lowest that it found, except that one with a spread carrier has to be 0.7 eV lower to count, and one with a carrier trapped elsewhere 0.5 eV. Charges that weren't tried can be lower, as the film itself can trap further carriers. A bond is any contact within 0.45 Å of the covalent radii's sum that no third atom bridges at over 80°. Formation energies have the Fermi level at the method's own valence edge, and exchange atoms with Si and O₂ molecules. They leave out what the glass itself gained, where undoing the defect shows a gain.", "charges_tried": ["+2", "+1", "0", "−1", "−2"], "sites": 6, "levels": [{"charges": "+2/+1", "above_valence_edge_in_hse06_ev": {"mean": 4.08, "standard_deviation": 0.69, "sites": 6}, "below_conduction_edge_in_hse06_ev": {"mean": 1.75, "standard_deviation": 0.51, "sites": 6}, "above_valence_edge_by_site_in_hse06_ev": [5.06, 4.15, 4.25, 4.37, 3.0, 3.67], "above_valence_edge_in_r2scan_ev": {"mean": 3.19, "standard_deviation": 0.65, "sites": 6}}, {"charges": "+1/0", "above_valence_edge_in_hse06_ev": {"mean": 3.45, "standard_deviation": 0.26, "sites": 6}, "below_conduction_edge_in_hse06_ev": {"mean": 2.39, "standard_deviation": 0.29, "sites": 6}, "above_valence_edge_by_site_in_hse06_ev": [3.24, 3.83, 3.62, 3.43, 3.09, 3.49], "above_valence_edge_in_r2scan_ev": {"mean": 2.79, "standard_deviation": 0.22, "sites": 6}}, {"charges": "0/−1", "above_valence_edge_in_hse06_ev": {"mean": 4.83, "standard_deviation": 0.24, "sites": 6}, "below_conduction_edge_in_hse06_ev": {"mean": 1.01, "standard_deviation": 0.37, "sites": 6}, "above_valence_edge_by_site_in_hse06_ev": [4.77, 4.4, 4.87, 5.11, 4.85, 4.96], "above_valence_edge_in_r2scan_ev": {"mean": 3.94, "standard_deviation": 0.26, "sites": 6}}, {"charges": "−1/−2", "above_valence_edge_in_hse06_ev": {"mean": 4.24, "standard_deviation": 0.22, "sites": 6}, "below_conduction_edge_in_hse06_ev": {"mean": 1.6, "standard_deviation": 0.33, "sites": 6}, "above_valence_edge_by_site_in_hse06_ev": [3.94, 4.39, 4.55, 4.3, 4.17, 4.06], "above_valence_edge_in_r2scan_ev": {"mean": 3.51, "standard_deviation": 0.23, "sites": 6}}, {"charges": "+2/0", "above_valence_edge_in_hse06_ev": {"mean": 3.77, "standard_deviation": 0.4, "sites": 6}, "below_conduction_edge_in_hse06_ev": {"mean": 2.07, "standard_deviation": 0.24, "sites": 6}, "above_valence_edge_by_site_in_hse06_ev": [4.15, 3.99, 3.93, 3.9, 3.04, 3.58], "above_valence_edge_in_r2scan_ev": {"mean": 2.99, "standard_deviation": 0.36, "sites": 6}}, {"charges": "0/−2", "above_valence_edge_in_hse06_ev": {"mean": 4.53, "standard_deviation": 0.15, "sites": 6}, "below_conduction_edge_in_hse06_ev": {"mean": 1.3, "standard_deviation": 0.31, "sites": 6}, "above_valence_edge_by_site_in_hse06_ev": [4.35, 4.4, 4.71, 4.71, 4.51, 4.51], "above_valence_edge_in_r2scan_ev": {"mean": 3.73, "standard_deviation": 0.17, "sites": 6}}], "vertical_levels": [{"from_charge": "+2", "to_charge": "+1", "above_valence_edge_in_hse06_ev": {"mean": 5.64, "standard_deviation": 0.01, "sites": 2}, "below_conduction_edge_in_hse06_ev": {"mean": 0.1, "standard_deviation": 0.05, "sites": 2}, "above_valence_edge_by_site_in_hse06_ev": [null, null, null, 5.65, null, 5.63], "notes_on_hse06": ["At 4 of the 6 sites there is no value, as a carrier lay away from the defect, the orbital nearest the gap wasn't the defect's, the changed state wasn't found on it, or a calculation failed. The mean leaves such sites out."]}, {"from_charge": "+1", "to_charge": "+2", "above_valence_edge_in_hse06_ev": {"mean": 1.79, "standard_deviation": 0.67, "sites": 6}, "below_conduction_edge_in_hse06_ev": {"mean": 4.04, "standard_deviation": 0.52, "sites": 6}, "above_valence_edge_by_site_in_hse06_ev": [2.53, 2.72, 1.7, 1.4, 1.18, 1.22]}, {"from_charge": "+1", "to_charge": "0", "above_valence_edge_in_hse06_ev": {"mean": 4.73, "standard_deviation": 0.4, "sites": 6}, "below_conduction_edge_in_hse06_ev": {"mean": 1.11, "standard_deviation": 0.26, "sites": 6}, "above_valence_edge_by_site_in_hse06_ev": [5.04, 5.28, 4.8, 4.55, 4.16, 4.53]}, {"from_charge": "0", "to_charge": "+1", "above_valence_edge_in_hse06_ev": {"mean": 2.31, "standard_deviation": 0.17, "sites": 6}, "below_conduction_edge_in_hse06_ev": {"mean": 3.53, "standard_deviation": 0.32, "sites": 6}, "above_valence_edge_by_site_in_hse06_ev": [2.02, 2.37, 2.41, 2.37, 2.2, 2.48]}, {"from_charge": "0", "to_charge": "−1", "above_valence_edge_in_hse06_ev": {"mean": 6.04, "standard_deviation": 0.16, "sites": 4}, "below_conduction_edge_in_hse06_ev": {"mean": -0.32, "standard_deviation": 0.05, "sites": 4}, "above_valence_edge_by_site_in_hse06_ev": [null, 6.25, null, 6.04, 5.86, 6.01], "notes_on_hse06": ["At 2 of the 6 sites there is no value, as a carrier lay away from the defect, the orbital nearest the gap wasn't the defect's, the changed state wasn't found on it, or a calculation failed. The mean leaves such sites out.", "At 4 of the 6 sites it lies within the conduction band."]}, {"from_charge": "−1", "to_charge": "0", "above_valence_edge_in_hse06_ev": {"mean": 3.0, "standard_deviation": 0.59, "sites": 6}, "below_conduction_edge_in_hse06_ev": {"mean": 2.83, "standard_deviation": 0.65, "sites": 6}, "above_valence_edge_by_site_in_hse06_ev": [2.7, 2.64, 2.81, 3.64, 2.39, 3.82]}, {"from_charge": "−1", "to_charge": "−2", "above_valence_edge_in_hse06_ev": {"mean": 5.58, "standard_deviation": 0.42, "sites": 6}, "below_conduction_edge_in_hse06_ev": {"mean": 0.25, "standard_deviation": 0.51, "sites": 6}, "above_valence_edge_by_site_in_hse06_ev": [5.26, 5.42, 5.48, 6.1, 5.15, 6.1], "notes_on_hse06": ["At 2 of the 6 sites it lies within the conduction band."]}, {"from_charge": "−2", "to_charge": "−1", "above_valence_edge_in_hse06_ev": {"mean": 3.09, "standard_deviation": 0.47, "sites": 6}, "below_conduction_edge_in_hse06_ev": {"mean": 2.75, "standard_deviation": 0.54, "sites": 6}, "above_valence_edge_by_site_in_hse06_ev": [2.66, 3.45, 3.6, 3.22, 3.2, 2.39]}], "u_by_charge_in_hse06_ev": {"+1": {"mean": -0.63, "standard_deviation": 0.68, "sites": 6}, "0": {"mean": 1.38, "standard_deviation": 0.43, "sites": 6}, "−1": {"mean": -0.59, "standard_deviation": 0.35, "sites": 6}}, "states_in_hse06": [{"charge": "+2", "sites_by_where_its_carriers_lie": {"on or beside the defect": 6}, "sites_where_it_is_the_lowest_of_the_charges_tried_somewhere_in_the_gap": 6, "sites_by_unpaired_electrons": {"0": 6}, "sites_with_a_new_bond_between_anions": {"O–Si": 6}, "bonds_of_the_added_Si": {"O": {"mean_number": 2.2, "mean_length_angstrom": 1.76}, "La": {"mean_number": 1.2, "mean_length_angstrom": 3.22}, "Si": {"mean_number": 0.7, "mean_length_angstrom": 2.37}}, "formation_energy_in_r2scan_ev": {"mean": 1.32, "standard_deviation": 0.51, "sites": 6}}, {"charge": "+1", "sites_by_where_its_carriers_lie": {"on or beside the defect": 6}, "sites_where_it_is_the_lowest_of_the_charges_tried_somewhere_in_the_gap": 1, "sites_by_unpaired_electrons": {"1": 6}, "sites_by_element_with_most_spin": {"Si": 6}, "sites_with_a_new_bond_between_anions": {"O–Si": 6}, "spin_on_the_added_Si_where_the_state_has_unpaired_electrons": {"mean": 0.57, "standard_deviation": 0.08, "sites": 6}, "bonds_of_the_added_Si": {"La": {"mean_number": 1.8, "mean_length_angstrom": 3.23}, "O": {"mean_number": 1.2, "mean_length_angstrom": 1.75}, "Si": {"mean_number": 0.7, "mean_length_angstrom": 2.34}}, "formation_energy_in_r2scan_ev": {"mean": 4.51, "standard_deviation": 0.48, "sites": 6}}, {"charge": "0", "sites_by_where_its_carriers_lie": {"on or beside the defect": 6}, "sites_where_it_is_the_lowest_of_the_charges_tried_somewhere_in_the_gap": 6, "sites_by_unpaired_electrons": {"0": 6}, "sites_with_a_new_bond_between_anions": {"O–Si": 6}, "bonds_of_the_added_Si": {"La": {"mean_number": 2.3, "mean_length_angstrom": 3.11}, "Si": {"mean_number": 1.2, "mean_length_angstrom": 2.32}, "O": {"mean_number": 1.0, "mean_length_angstrom": 1.8}}, "formation_energy_in_r2scan_ev": {"mean": 7.31, "standard_deviation": 0.55, "sites": 6}}, {"charge": "−1", "sites_by_where_its_carriers_lie": {"on or beside the defect": 6}, "sites_where_it_is_the_lowest_of_the_charges_tried_somewhere_in_the_gap": 0, "sites_by_unpaired_electrons": {"1": 6}, "sites_by_element_with_most_spin": {"Si": 6}, "sites_with_a_new_bond_between_anions": {"O–Si": 3}, "spin_on_the_added_Si_where_the_state_has_unpaired_electrons": {"mean": 0.47, "standard_deviation": 0.16, "sites": 6}, "bonds_of_the_added_Si": {"La": {"mean_number": 3.3, "mean_length_angstrom": 3.14}, "Si": {"mean_number": 1.0, "mean_length_angstrom": 2.26}, "O": {"mean_number": 0.5, "mean_length_angstrom": 1.91}}, "formation_energy_in_r2scan_ev": {"mean": 11.25, "standard_deviation": 0.5, "sites": 6}}, {"charge": "−2", "sites_where_it_is_the_lowest_of_the_charges_tried_somewhere_in_the_gap": 6, "sites_by_unpaired_electrons": {"0": 6}, "bonds_of_the_added_Si": {"La": {"mean_number": 3.8, "mean_length_angstrom": 3.11}, "Si": {"mean_number": 1.3, "mean_length_angstrom": 2.23}}, "formation_energy_in_r2scan_ev": {"mean": 14.76, "standard_deviation": 0.48, "sites": 6}}], "film": {"cells": 6, "atoms_in_a_cell": {"La": 20, "O": 70, "Si": 20}, "atoms_of_all_its_cells_by_number_of_bonds_in_r2scan": {"La": {"6": 12, "7": 42, "8": 59, "9": 7}, "O": {"2": 26, "3": 247, "4": 147}, "Si": {"4": 120}}, "density_in_r2scan_rvv10_g_per_cm3": 4.7, "static_dielectric_constant_in_r2scan": 13.55, "electronic_dielectric_constant_in_r2scan": 3.26, "gap_in_hse06_ev": 5.83, "gap_in_r2scan_ev": 4.61, "cells_found_to_trap_one_hole_stably_with_nothing_added_in_hse06": "6 of 6", "level_of_that_hole_above_valence_edge_in_hse06_ev": {"mean": 1.02, "standard_deviation": 0.19, "sites": 6}, "cells_found_to_trap_one_electron_stably_with_nothing_added_in_hse06": "6 of 6", "level_of_that_electron_above_valence_edge_in_hse06_ev": {"mean": 5.15, "standard_deviation": 0.28, "sites": 6}}, "run_times": ["a batch of r²SCAN relaxations in our DFT code, 185 runs (110 atoms): 13 to 786 s each on 16 vCPUs (AMD EPYC).", "a batch of HSE06 relaxations in our DFT code, 46 runs (2 to 110 atoms): 22 to 638 s each on 16 vCPUs (AMD EPYC).", "a batch of HSE06 single points in our DFT code, 6 runs (110 atoms): 368 to 797 s each on 16 vCPUs (AMD EPYC)."]}